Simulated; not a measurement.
{"defect": "a dangling bond on Si, backed by three O", "passivant": "H", "place": "3.5 Å into the amorphous SiO₂ from interface 1, Si(110) under SiO₂", "stack": "SiO₂ on Si(110) (model 2)", "series": ["one dangling bond's passivants (at H124, a dangling bond on Si, backed by three O) in a stack of SiO₂ on Si(110) (model 2), by the passivant", "H on the dangling bonds in a stack of SiO₂ on Si(110) (model 2)"], "model": "The clean cell has 230 atoms and is 10.9 × 11.5 Å in the plane. It repeats 20 Å of Si and 10 Å of amorphous SiO₂, with no vacuum. In the plane the Si has r²SCAN's lattice constant (a = 5.444 Å). The film is one small, fully bonded network of about 2.4 g/cm³, which stands in for the glass. The channel's atoms with one, two and three bonds to O number 5, 1 and 6 at interface 1, and 3, 2 and 6 at interface 2. The cell is one of 48 networks that were annealed by switching bonds under a model of springs, with four H atoms on chosen sorts of site. The learned potential PET-MAD relaxed the lowest, and r²SCAN chose among eight for a low energy, a clean gap, a small field in the channel and a usual density. The cell was aged until 47 anneals and pushes with PET-MAD proposed nothing that r²SCAN put 0.01 eV lower. r²SCAN then relaxed its atoms and its period. A real interface has many local structures, and this is only one.", "method": "Plane-wave PAW DFT in our DFT code, with waves that fade out about a cutoff of 510 eV and end at 561, the one k-point (¼, ¼, ¼) and 0.01 eV of Gaussian smearing. The meta-GGA r²SCAN and the screened hybrid HSE06 each relaxed all the atoms, at a fixed lattice. The learned potential PET-MAD, which knows no charge, relaxed 11 starts of the bare defect and 13 with the passivant, and proposed their forms. Rough neutral single points, and then the relaxed states' orbitals, suggested which charges could be stable with the Fermi level between about -1.6 and 2.7 eV on HSE06's scale below. No charge past ±4 was tried, nor past ±2 in a cell that differs from the clean one only by an O atom or an added H. r²SCAN relaxed the likeliest forms, and any that were built by rule, with the charge +1, 0 or −1 when bare and 0 with the passivant. In each charge that the passivated one held, it also relaxed any new form among the lowest two that another learned potential found from those forms and 32 or more distortions. HSE06 relaxed the lowest of them, and further starts. Each charge's lowest state was then solved again with a free spin and a search for lower electronic states. A charge counts only if it stays at the defect, and its periodic images are removed by this study's own solution of Komsa and Pasquarello's model for layered dielectrics. The single points are only of the charges that HSE06 holds. So small a cell can't show a shallow level. A layer's band edges are calculated apart, in the same functional on a k-mesh, and lined up by the potential at its inner atoms. They are the bulk material's, and lack a thin layer's confinement, though a monolayer's are those of the lone sheet. A crystal's have r²SCAN's shift from spin–orbit coupling, which nothing else has, and a glass's lie in the tails of its bands. No energy has vibrations or temperature.", "known_errors": "Against 10 measured activation energies of H₂'s reaction with dangling bonds and of the H's loss, with zero-point terms, HSE06 was 0.35 eV off on average (16% of their size). That missed our marks, but beat predicting no change between like cases. The others' mean misses were: HISS 0.36 eV (17%), r²SCAN 0.39 eV (18%). At the Si and Ge of a channel, its barriers counted from H₂ in the gas were on average 0.33 eV too low (21%), and its energies to free an H atom 0.48 eV too high (18%). Some of the measured barriers count from H₂ dissolved in the oxide, which could move that first error by 0.1 eV (6%) either way. Those are all in Si, SiGe, SiC or SiO₂, and no other material's, passivant's or step's energy was checked. r²SCAN's anharmonic X–H stretches were on average 2.6% from 12 measured ones, some of them on free surfaces. That failed our check, as it did no better between like cases than predicting no change. Against 10 measured levels of dangling bonds at Si and SiC under SiO₂, HSE06 was 0.58 eV off on average (28% of the gap). That failed our check, as it did no better between like cases than predicting no change. On Si its +1/0 levels were on average 0.31 eV too low (28%), and its 0/−1 levels 0.13 eV too high (12%). On SiC those of a C adatom over a second-layer C, which may not be the measured centre, were 2.01 eV too high (62%). Against 46 measured levels of main-group defects in bulk crystals, placed in the middle of such stacks' channels, HSE06 gave a value for 43, and was 0.13 eV off on average (7% of the gap). That missed our marks, but beat predicting no change between like cases. Against 24 measured levels of transition metals placed likewise, HSE06 was 0.18 eV off on average (13% of the gap). That passed our check. Against 9 measured levels in insulators, which are less surely assigned, HSE06 gave a value for 7, and was 0.54 eV off on average (8% of the insulator's calculated gap), mostly too low. That missed our marks, but beat predicting no change between like cases. Against 36 measured valence offsets at insulators, HSE06 was 0.73 eV off on average (36% of their size), mostly too low. That missed our marks, but beat predicting no change between like cases. HSE06's isotropic hyperfine couplings were a median of 22% from 9 measured ones. That missed our marks, but beat predicting no change between like cases. This stack's HSE06 barrier for holes from Si into amorphous SiO₂, as a mean over its interfaces, is 0.81 eV (18%) under the median of 4 laboratories' measurements. This stack's HSE06 barrier for electrons from the valence edge of Si into amorphous SiO₂, as a mean over its interfaces, is 0.43 eV (10%) under the median of 2 laboratories' measurements. A 4×4 k-mesh moved r²SCAN's formation energies of seven defects by up to 0.03 eV (about 1%) in a stack on Si that is 12 Å wide, and a Si vacancy's by 0.18 eV (about 5%) in one of 11 Å. The search for forms had one round unless the method says two, and it can miss a lower one, above all in a glass. After one round, a harder search put some charge over 0.1 eV lower in r²SCAN in 18 of 70 random defects, by 0.55 eV on average (19% of those formation energies) and up to 1.3. After two, a third round did so in 8 of 50 others, by 0.47 eV on average (23% of those formation energies) and up to 1.0. A state with fewer than two unpaired electrons had our DFT code's light search for lower electronic states, and its standard one lowered none of 180 such states. In 139 defects, VASP's r²SCAN levels on the same structures differed by 0.02 eV on average (0.8% of the first layer's HSE06 gap). In 73 cases drawn at random, a wider search from another seed found a passivated form over 0.1 eV lower in r²SCAN for 21, by up to 3.44 eV (74% of its binding energy). In 69 cases, VASP's r²SCAN binding energy on the same structures differed by 0.03 eV on average (0.5%).", "notes": ["The passivated site is the clean stack's own, which was built round this H.", "In each charge the search preferred forms in which the passivant stays as a cap on that atom. One with other bonds can be lower.", "The lone interstitial: In HSE06's charge +1 it brings the new bond O202–H231. In HSE06's charge −1 it brings the new bond Si151–H231.", "Bare: The defect may have further levels in its own layer's wider gap, since a charge whose orbital lies in the bands of Si can't be kept on it here.", "Bare: At a level outside the gap of Si, one of the two charges would in time give its carrier to those bands. It stays at the defect here, since this thin cell's gap is wider or its own atoms hold it.", "With the passivant: No other charge was run, as no form had an orbital at the defect that could take one in that range. This cell can't show a shallow level.", "With the passivant: The defect may have further levels in its own layer's wider gap, since a charge whose orbital lies in the bands of Si can't be kept on it here.", "The interstitial H that some binding energies count from isn't at the named place in every charge. In HSE06 its charge −1 lies 1.6 Å into the amorphous SiO₂.", "Bare: In a separate study of the same states, a cell of twice the area moved HSE06's level +1/0 by +0.19 eV (17% of the gap). So the levels aren't converged to better than that."], "conventions": "Edges, levels and orbitals count from each functional's own valence edge of Si, where that layer comes nearest to the bare defect, though a lone interstitial inside that layer counts from the edge at its own place. A built-in field makes that edge vary with depth, which moves any energy that changes the charge. A binding energy is what it takes to remove the passivant, and a reaction energy is negative where passivation gives energy off. An energy at an edge or at mid-gap has the Fermi level there in Si, and each defect in its lowest held charge. Atoms keep their numbers in the clean stack, added ones follow those, and z runs across the layers. Each near atom is at its periodic image nearest the defect, so a bond may cross the cell's edge. An IAO charge is an atom's charge in our DFT code's intrinsic atomic orbitals.", "band_edges_eV": {"HSE06": {"Si": {"valence": 0.0, "conduction": 1.13}, "amorphous SiO₂": {"valence": -3.66, "conduction": 3.81}}, "HISS": {"Si": {"valence": 0.0, "conduction": 1.41}, "amorphous SiO₂": {"valence": -4.16, "conduction": 4.38}}, "TASK": {"Si": {"valence": 0.0, "conduction": 1.0}, "amorphous SiO₂": {"valence": -3.47, "conduction": 5.02}}, "r²SCAN": {"Si": {"valence": 0.0, "conduction": 0.76}, "amorphous SiO₂": {"valence": -3.06, "conduction": 3.3}}, "G₀W₀ from HSE06, in the bulk crystal, on HSE06's scale, with no like correction to the defect's levels": {"known_error": "G₀W₀'s edges aren't shown to be better than the hybrids'. It has no vertex terms or vibrations, its gap of Si is 1.41 eV, or 26% over the 1.12 measured at room temperature, and a start from r²SCAN made seven crystals' gaps 6 to 15% narrower.", "Si": {"valence": -0.55, "conduction": 0.86}}}, "binding_energy_eV": {"against a free H atom": {"with both in charge 0": {"HSE06": 4.11, "HISS": 4.2, "r²SCAN": 4.11}, "at the valence edge": {"HSE06": 3.4, "HISS": 3.29, "r²SCAN": 3.73}, "at mid-gap": {"HSE06": 3.97, "HISS": 4.0, "r²SCAN": 4.11}, "at the conduction edge": {"HSE06": 4.11, "HISS": 4.2, "r²SCAN": 4.11}}, "against interstitial H, as found at one place 4.1 Å into the amorphous SiO₂": {"at the valence edge, where HSE06 gives that the charge +1": {"r²SCAN": 2.43}, "at mid-gap, where HSE06 gives that the charge +1": {"HSE06": 2.98, "r²SCAN": 3.18}, "at the conduction edge, where HSE06 gives that the charge −1": {"HSE06": 3.43, "r²SCAN": 3.41}}}, "effect on the gap of Si": {"bare, it has a deep level in the gap; with the passivant, it is neutral across the gap": ["HSE06", "HISS", "r²SCAN"]}, "lowest_held_charges_as_the_Fermi_level_rises_through_that_gap": {"bare": {"HSE06": ["+1", "0"], "HISS": ["+1", "0"], "TASK": ["+1", "0"], "r²SCAN": ["+1", "0"]}, "passivated": {"HSE06": ["0"], "HISS": ["0"], "r²SCAN": ["0"]}}, "charge_transition_levels_eV": {"bare": {"0/−1": {"HSE06": 1.98, "HISS": 2.38, "TASK": 2.11}}, "passivated": "No deep level was found."}, "agreement_of_the_functionals": {"spread_of_the_binding_energy_at_mid-gap": "0.14 eV, or 4% of HSE06's binding energy", "all_give_the_reaction_with_the_elements_one_sign": true, "all_give_one_effect_on_the_gap": true}, "bare_at_mid-gap_in_HSE06": [{"charge": "+1", "net_spin_moment_mu_B": 0, "atoms": [{"atom": "Si123", "bonds_angstrom": {"O199": 1.587, "O180": 1.597, "O189": 1.613, "O193": 1.844}, "bond_angles_degrees": [100.0, 100.8, 110.9, 111.0, 114.7, 118.8], "iao_charge": 1.83, "iao_charge_in_the_clean_stack": 1.56}], "new_bonds_angstrom": {"Si123–O193": 1.84}, "largest_move_of_a_host_atom_angstrom": {"within 5 Å": 1.13, "beyond": 0.54}, "included_correction_for_periodic_images_eV": 0.14}], "passivated_in_HSE06": [{"charge": "0", "net_spin_moment_mu_B": 0, "atoms": [{"atom": "Si123", "bonds_angstrom": {"H124": 1.453, "O189": 1.624, "O199": 1.625, "O180": 1.644}, "bond_angles_degrees": [108.1, 108.1, 109.6, 109.7, 110.4, 110.9], "iao_charge": 1.56, "iao_charge_in_the_clean_stack": 1.56}, {"atom": "H124", "bonds_angstrom": {"Si123": 1.453}, "iao_charge": -0.17, "iao_charge_in_the_clean_stack": -0.17}], "distances_across_the_defect_angstrom": {"Si123–H124": 1.45}, "largest_move_of_a_host_atom_angstrom": {"within 5 Å": 0.01, "beyond": 0.01}, "included_correction_for_periodic_images_eV": 0.0, "near_atoms_angstrom": {"Si123": [-0.19, -0.64, -0.28], "H124": [0.19, 0.64, 0.28], "O199": [1.17, -1.49, -0.56], "O180": [-1.11, -1.43, 0.83], "O189": [-1.01, -0.44, -1.67], "O218": [-0.35, 2.81, 0.69], "Si143": [-1.25, -1.33, 2.45], "O159": [1.43, 2.59, -1.29], "O211": [-1.44, 0.21, 2.89], "Si128": [2.76, -1.53, -0.8], "Si146": [-1.96, 0.04, -2.89], "O160": [1.86, 0.25, 3.03], "O219": [0.17, -1.82, 3.09], "Si117": [0.34, 3.55, -0.59], "O222": [3.32, -0.19, -1.51], "O207": [-2.92, 2.34, 0.35], "Si4": [-1.84, 3.09, 1.26], "O193": [-0.17, -4.19, -0.63], "O169": [-2.55, -3.05, -1.59]}}], "hydrogen's_vibrations_in_r²SCAN": {"charge": "0", "stretches_with_only_that_bond's_atoms_moving_per_cm": [{"bond": "Si123–H124", "length_angstrom": 1.453, "with_H": {"harmonic": 2411, "anharmonic_fundamental": 2356}, "with_D": {"harmonic": 1735, "anharmonic_fundamental": 1706}}], "harmonic_modes_of_its_H_with_all_other_atoms_held_per_cm": [841, 853, 2374], "their_zero_point_energy_eV": {"H": 0.252, "D": 0.178}}, "run_times": ["r²SCAN relaxation in our DFT code, 8 runs (229 to 230 atoms): 39 to 382 s each on 16 vCPUs (AMD EPYC, Intel Xeon).", "search of the defect's forms with the learned potential PET-MAD, 4 runs (229 to 231 atoms): 292 to 596 s each on 16 vCPUs (AMD EPYC, Intel Xeon).", "r²SCAN single point with a search for lower states in our DFT code, 5 runs (229 to 230 atoms): 93 to 1,145 s each on 16 vCPUs (AMD EPYC, Intel Xeon).", "r²SCAN rough single points on the proposed forms in our DFT code, 8 runs (229 to 231 atoms): 39 to 117 s each on 16 vCPUs (AMD EPYC, AMD EPYC 9755, Intel Xeon, Intel Xeon 6975P-C).", "HSE06 relaxation in our DFT code (230 atoms): 251 s on 16 vCPUs (AMD EPYC).", "HSE06 single point with a search for lower states in our DFT code, 4 runs (229 to 230 atoms): 29 to 35 s each on one H200.", "HSE06 relaxation in our DFT code, 3 runs (229 atoms): 14 to 24 s each on one H200.", "HISS single point with a search for lower states in our DFT code, 4 runs (229 to 230 atoms): 41 to 109 s each on one H200.", "TASK single point with a search for lower states in our DFT code, 4 runs (229 to 230 atoms): 103 to 338 s each on 16 vCPUs (AMD EPYC, Intel Xeon).", "r²SCAN relaxation in our DFT code, 28 runs (230 to 231 atoms): 11 to 24 s each on one H100.", "relaxations with a learned potential, and not DFT, 7 runs (230 to 231 atoms): 3 to 9 s each on one shared H100.", "r²SCAN single point with a search for lower states in our DFT code, 4 runs (230 to 231 atoms): 10 to 12 s each on one H100.", "HSE06 relaxation in our DFT code, 4 runs (230 to 231 atoms): 14 to 22 s each on one H100.", "HSE06 single point with a search for lower states in our DFT code, 4 runs (230 to 231 atoms): 28 to 35 s each on one H100.", "HISS single point with a search for lower states in our DFT code (230 atoms): 44 s on one H100.", "r²SCAN displacements of hydrogen in our DFT code (230 atoms): 410 s on 16 vCPUs (Intel Xeon 6975P-C)."]}